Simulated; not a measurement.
{"formula": "Cs3K2CuSb2", "space_group": "R-3m", "property": "Mössbauer parameters", "of": {"nucleus": "121Sb"}, "method": {"name": "r²SCAN+rVV10", "program": "dft", "known_error": "In our tests its isomer shifts missed 16 measured ones by 0.5 mm/s on average, and its quadrupole couplings missed 83 measured ones of various elements, three of them Sb's, by 10% in the median."}, "notes": ["The parameters are for atoms at rest. Velocities are for the γ ray of 37.13 keV. The coupling is eQVzz, for the ground level's tabulated quadrupole moment Q of −543 mb (Stone, IAEA, INDC(NDS)-0833, 2021).", "The isomer shift is against InSb, from the density at the nucleus by a straight line that is fitted to the measured shifts of 16 sites. In our tests that line put InSb itself at +0.47 mm/s, and not at zero. How well it ranks similar crystals hasn't been tested.", "Spin–orbit coupling is left out, which can move the gradients at and beside Sb. In our tests it moved some heavy elements' by next to nothing, and Bi's in Bi₂Se₃ by over half.", "The remaining notes are on the crystal's structure and ground state.", "The gap in r²SCAN+rVV10 is typically 20 to 30% too narrow, by our tests.", "With spin–orbit coupling a gap in r²SCAN+rVV10 is usually too narrow, so it needn't be nearer the real one than the gap without."], "structure": {"cell": {"a": 6.176, "c": 28.264}, "sites": [["Cs", "3a", 0, 0, 0], ["Cs", "6c", 0, 0, 0.142], ["K", "6c", 0, 0, 0.2854], ["Cu", "3b", 0, 0, 0.5], ["Sb", "6c", 0, 0, 0.4118]], "relaxed_in": "r²SCAN+rVV10", "starting_structure": "a calculated one from the Open Quantum Materials Database"}, "values": {"sites": {"Sb": {"isomer_shift_mm_per_s": 1.25, "quadrupole_coupling_mm_per_s": -0.72, "Vzz_1e21_V_per_m2": 1.63, "asymmetry": 0, "Vzz_axis": "along c (towards a neighbouring Cu)"}}}, "ground_state": {"method": "r²SCAN+rVV10", "program": "dft", "energy_above_hull_meV_per_atom": 0, "magnetic_order": "none"}, "notes_on_the_results": {"notes": ["By Löwdin's projections, Sb's valence shell holds 1.65 s and 4.26 p electrons, of which the p orbital along the axis of Vzz holds 1.37 electrons, and the two across it 1.45 each on average. These counts move charge from anions to cations, so they compare only between sites with like neighbours, and to about 0.03 electron. In our tests an imbalance of under 0.2 electron followed the gradient poorly. In a few test crystals an s electron was worth about −19 mm/s of shift, and a p electron +1."]}, "run_times": {"this_property": ["r²SCAN+rVV10 single point with electric field gradients (8 atoms, 196 k-points): 38 s on 4 vCPUs (Intel Xeon).", "r²SCAN+rVV10 single point (8 atoms, 196 k-points): 45 s on 4 vCPUs (Intel Xeon).", "Together these used 5.5 vCPU-minutes."]}}